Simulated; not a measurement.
{"film": "amorphous Ga₂O₃", "guest": "Ga", "method": "Plane-wave PAW DFT in our DFT code, at Γ, in fixed periodic cells with one added atom of the guest. Many starts were proposed by a learned potential, and r²SCAN found every structure here, with a cutoff of 330 eV, coarse grids and a held total spin. Energies are single points at those structures, with a free spin and the program's search for lower electronic states, in r²SCAN, r²SCAN+rVV10 and PBEsol at 570 eV, and in HSE06 and DD-PBE0 at 510 eV. (The cutoffs are smooth, and the program's warnings quote their upper ends, 10% higher.) Another method may prefer another site, spin or path than r²SCAN's. DD-PBE0 is PBE0 with 1/ε∞ of exact exchange, here 0.29. A full shell with a wide gap was tested for a magnetic state only in r²SCAN. There is no spin–orbit coupling, and no thermal or zero-point term. A cell's highest filled and lowest empty Kohn–Sham levels are given where they lie at the guest, shifted for its images, which can put them outside the gap.", "cells": "The film is modelled by 6 periodic cells, with no surface, which were chosen from 8 for a low energy and a wide gap. First the learned potential PET-MAD-S 1.6 quenched them from the melt at a median rate of about 50 K/ps, with springs to keep hot anions from pairing. r²SCAN, in an earlier build of our DFT code, then aged each by keeping whichever of over 100 local disturbances lowered it, and r²SCAN+rVV10 relaxed it to zero stress. This record uses 2 of them.", "check_against_measurements": "We found no measured energy of solution or charge level to check these against. Ten ions' bonds in silica, two silicate glasses and As₂Se₃ were a mean of 3.7% from those in X-ray absorption, and mostly too long, which missed our mark of 3%. The measured ions have compensating charges nearby, which these lack, and six are in a glass of another composition.", "known_errors": "Cells scatter by a median 0.14 eV, and in 10 trials another seed's first search moved the stablest energy by a mean of 0.15 eV (each about 6% of a typical one), and at worst by 0.65 eV. In cells four times as large, 9 energies at charge +1 moved by a mean of 0.02 eV (about 1%), 16 at +2 by 0.10 eV (2%), and 10 at higher charges by 0.25 eV (5%), and at worst by 0.53 eV. About a tenth of charged sites have a potential that is centred away from the guest, and can be further off. VASP's r²SCAN, at the same structures, differed from 21 energies of solution by a mean of 0.04 eV (1.5%). A search twice as hard found a site over 0.1 eV lower for 16 of 81 charges, and ended that much higher for 3. Real films have rarer and deeper sites, and other defects, than a few small cells do, and their density may differ.", "film_alone": {"atoms_in_a_cell": {"Ga": 42, "O": 63}, "density_g_per_cm3": 5.33, "r²SCAN_permittivity_at_Γ_as_a_median_of_three_cells": {"static": 11.27, "optical": 3.47}, "gap_at_Γ_eV": {"r²SCAN": 2.6, "r²SCAN+rVV10": 2.55, "PBEsol": 1.95, "HSE06": 3.78, "DD-PBE0": 4.93}}, "definitions": "An energy of solution is that of moving one atom from its own crystal (orthorhombic (α) Ga, relaxed in each semilocal method on a dense mesh), or from the vacuum, to the lowest site found in a cell. Any electrons go to or from the middle of that method's gap. A real contact sets another Fermi level, and each eV higher adds the charge × 1 eV, so a negative energy needn't mean that the metal dissolves. A charge is the whole cell's, and needn't be the guest's oxidation state. Its images are corrected by Kumagai and Oba's scheme. Charges from 0 to +3 were tried. A learned potential relaxed over 100 starts in a cell, in its voids and its bonds, and at each charge r²SCAN relaxed the lowest few and some others. In cell 1 r²SCAN also started from low sites found there for Mn, Fe and Au. In cell 2 r²SCAN also started from low sites found there for Co, Al and Ni. The guest replaces no atom, so a slow reaction with the film could end lower. A charge has values only if r²SCAN leaves no loose electron, hole or spin in the film in at least half of the cells, though the film's own bonds may take up or give a pair of electrons. A level under 0 or over the gap lies in a band. Two of the film's atoms count as bonded up to 0.33 Å over their covalent radii's sum, unless both are Si, Ge, B or P and they share two or more N, O or C neighbours. A bond is listed as broken or made only if their distance also changes by over 0.5 Å, and a metal's contacts with metals, Si or Ge aren't listed.", "stablest_charge_at_mid-gap": {"r²SCAN": "+3", "r²SCAN+rVV10": "+3", "PBEsol": "+3", "HSE06": "+3", "DD-PBE0": "+3"}, "its_mean_energy_of_solution_eV": {"from_its_crystal": {"r²SCAN": -3.69, "r²SCAN+rVV10": -3.91, "PBEsol": -3.64}, "from_the_free_atom": {"r²SCAN": -6.53, "r²SCAN+rVV10": -6.94, "PBEsol": -6.71, "HSE06": -7.06, "DD-PBE0": -7.36}}, "references'_moments_μB": {"the_free_atom": 1.0}, "methods_agree_on": {"the_sign_from_its_crystal": true, "the_sign_from_the_free_atom": true}, "by_charge": {"+3": {"mean_from_its_crystal_eV": {"r²SCAN": -3.69, "r²SCAN+rVV10": -3.91, "PBEsol": -3.64}, "mean_from_the_free_atom_eV": {"r²SCAN": -6.53, "r²SCAN+rVV10": -6.94, "PBEsol": -6.71, "HSE06": -7.06, "DD-PBE0": -7.36}, "r²SCAN_lowest_sites": {"cell 1": {"from_its_crystal_eV": -3.15, "charge_correction_in_that_eV": 1.19, "film's_bonds_changed": {"broken": {"Ga–O": 4}, "made": {"Ga–O": 2}}, "neighbours_Å": "O 1.82, O 1.88, O 1.89, O 1.92", "guest's_Bader_charge_e": 1.94, "cell's_moment_μB": 0, "atoms_within_3.6_Å_of_the_guest_xyz": "O -0.19 -0.07 -1.81; O 1.75 0.53 0.44; O -0.05 -1.55 1.08; O -0.68 1.15 1.38; Ga 1.84 -1.01 1.75; Ga 1.35 1.90 1.67; O -1.08 -2.73 -1.14; O 1.32 0.38 2.96; Ga -1.75 -0.54 -2.77; Ga -0.65 0.21 3.25; Ga 1.40 -0.48 -3.03; Ga -2.48 1.59 1.63; O 0.27 2.93 -1.79; Ga -0.14 -3.44 0.43; Ga -2.12 -2.07 1.92; O -2.43 -0.31 2.60; O -3.44 0.98 0.13"}, "cell 2": {"from_its_crystal_eV": -4.24, "charge_correction_in_that_eV": 0.82, "film's_bonds_changed": {"broken": {"Ga–O": 22}, "made": {"Ga–O": 17}}, "neighbours_Å": "O 1.83, O 1.86, O 1.87, O 1.89", "guest's_Bader_charge_e": 2.0, "cell's_moment_μB": 0, "atoms_within_3.6_Å_of_the_guest_xyz": "O -0.84 0.06 -1.62; O 1.32 1.30 0.03; O 0.04 -1.85 0.26; O -0.92 0.28 1.62; O 2.48 -0.78 1.41; Ga 1.27 -2.20 1.53; O 1.51 -1.17 -2.27; Ga -2.76 0.14 1.37; O -2.91 1.24 -0.13; Ga 3.12 0.76 0.46; Ga -0.23 -1.02 -3.09; Ga -2.54 0.69 -1.98; Ga 1.26 3.01 -0.64; Ga -0.71 -3.16 -0.85; Ga -0.37 -0.16 3.41"}}}}, "charges_with_no_value": {"0": "In r²SCAN an electron lies in the film, away from the guest, in most or all of the cells.", "+1": "In r²SCAN an electron lies in the film, away from the guest, in most or all of the cells.", "+2": "In r²SCAN an electron lies in the film, away from the guest, in most or all of the cells."}, "run_times": ["the guest's starting places, by geometry alone, 2 runs: 11 to 14 s each on 4 vCPUs (Intel Xeon).", "relaxations with a learned potential, and not DFT, 16 runs (106 atoms): 6 to 20 s each on one shared H100.", "relaxations at each charge, in r²SCAN at the searches' cutoff, in our DFT code, 2 runs (106 atoms): 504 to 536 s each on 8 vCPUs (AMD EPYC).", "relaxations at each charge, in r²SCAN at the searches' cutoff, in our DFT code, 5 runs (106 atoms): 37 to 187 s each on 4 vCPUs (AMD EPYC 9755).", "single points in r²SCAN, then r²SCAN+rVV10, then PBEsol, with the search for lower states, in our DFT code, 6 runs (105 to 106 atoms): 54 to 110 s each on 8 vCPUs (AMD EPYC, AMD EPYC 9755).", "single points in HSE06, then DD-PBE0, with the search for lower states, in our DFT code, 2 runs (105 atoms): 13 s each on one H200.", "relaxations of the film with the guest taken out, in r²SCAN at the searches' cutoff, in our DFT code, 4 runs (105 atoms): 120 to 327 s each on 4 vCPUs (AMD EPYC 9755).", "single points in r²SCAN, with the search for lower states, in our DFT code, 4 runs (105 atoms): 45 to 100 s each on 8 vCPUs (AMD EPYC 9755).", "single points in HSE06, then DD-PBE0, with the search for lower states, in our DFT code, 4 runs (106 atoms): 14 to 28 s each on one H100.", "the free atom in r²SCAN, in our DFT code (1 atoms): 166 s on 8 vCPUs (AMD EPYC).", "the free atom in r²SCAN+rVV10, in our DFT code (1 atoms): 173 s on 8 vCPUs (AMD EPYC).", "the free atom in PBEsol, in our DFT code (1 atoms): 154 s on 8 vCPUs (AMD EPYC).", "the free atom in HSE06, in our DFT code (1 atoms): 164 s on 8 vCPUs (AMD EPYC).", "the free atom in DD-PBE0, in our DFT code (1 atoms): 562 s on 8 vCPUs (Intel Xeon).", "the guest's own crystal, relaxed in r²SCAN, in our DFT code (4 atoms): 36 s on 8 vCPUs (AMD EPYC).", "the guest's own crystal, relaxed in r²SCAN+rVV10, in our DFT code (4 atoms): 31 s on 8 vCPUs (AMD EPYC).", "the guest's own crystal, relaxed in PBEsol, in our DFT code (4 atoms): 22 s on 8 vCPUs (AMD EPYC)."]}